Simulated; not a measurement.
{"formula": "LaRhAsO", "space_group": "P4/nmm", "property": "electric field gradients and quadrupole couplings", "method": {"name": "r²SCAN", "program": "dft", "known_error": "In our tests on 74 crystals, none a known magnet or with a U, 83 quadrupole couplings lay typically 10% from the measured ones, but small ones can be far off, and in four salts with nearly degenerate d orbitals Fe's Mössbauer splittings were mostly 1.6 to 3 times too large."}, "notes": ["The gradients are for atoms at rest. Vzz is the tensor's principal value of largest size. A coupling is the size of eQVzz/h, for the isotope's tabulated quadrupole moment Q (Stone, IAEA, INDC(NDS)-0833, 2021).", "The gradients are those of the magnetic state, whose order, uneven filling of the orbitals or slight distortion can give a site a gradient or an asymmetry that the structure's symmetry forbids. Where it makes a site's atoms differ, the largest is given. An NQR line leaves out the hyperfine field of that order, which would split it."], "caution": "Some of these results are doubtful; see the notes after them.", "values": {"sites": {"La": {"Vzz_1e21_V_per_m2": 5.57, "asymmetry": 0.0, "isotope": "139La", "quadrupole_coupling_size_MHz": 27.8, "highest_NQR_line_MHz": 5.95}, "Rh": {"Vzz_1e21_V_per_m2": 1.38, "asymmetry": 0.0}, "As": {"Vzz_1e21_V_per_m2": -4.0, "asymmetry": 0.0, "Vzz_axis": "along c", "isotope": "75As", "quadrupole_coupling_size_MHz": 30.1, "highest_NQR_line_MHz": 15.0}, "O": {"Vzz_1e21_V_per_m2": 0.86, "asymmetry": 0.0, "isotope": "17O", "quadrupole_coupling_size_MHz": 0.531, "highest_NQR_line_MHz": 0.159}}}, "structure": {"origin_choice": 2, "cell": {"a": 4.124, "c": 8.594}, "sites": [["La", "2c", 0.25, 0.25, 0.3604], ["Rh", "2a", 0.75, 0.25, 0], ["As", "2c", 0.25, 0.25, 0.8476], ["O", "2b", 0.75, 0.25, 0.5]], "relaxed_in": "r²SCAN", "starting_structure": "a calculated one from the Alexandria database"}, "ground_state": {"method": "r²SCAN", "program": "dft", "energy_above_hull_meV_per_atom": 0, "magnetic_order": "ferromagnetic", "kind_of_order_is_decided_in_this_method": false}, "notes_on_the_results": {"notes": ["By Löwdin's projections, As's p orbital along the axis of Vzz holds 1.23 electrons, and the two across it 1.19 each on average. These counts move charge from anions to cations, so they compare only between sites with like neighbours, and to about 0.03 electron. In our tests an imbalance of under 0.2 electron followed the gradient poorly.", "At La, Rh and O, a coarser mesh of k-points may change the gradient by up to a quarter, or by 0.04 × 10²¹ V/m² where it is small.", "The remaining notes are on the crystal's structure and ground state.", "The magnetic order is undecided, since the lowest states are too close to rank with confidence. DFT often gives a metal weak moments that the real one lacks, so this one's may not be real."]}, "run_times": {"this_property": ["r²SCAN single point with electric field gradients, 2 runs (8 atoms, spin-polarised): 21 s (1,210 k-points) and 43 s (2,700 k-points) on 16 vCPUs (AMD EPYC).", "r²SCAN single point (8 atoms, 576 k-points, spin-polarised): 60 s on 4 vCPUs (AMD EPYC).", "Together these used 21 vCPU-minutes."]}}